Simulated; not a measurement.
{"what": "Modifying a surface, as before an etch: added HF, on bare β-Si₃N₄(10-10)", "coverage": "6 HF molecules in the cell, which is 4.5 per nm², or 1 for each (1×1) cell of the unreconstructed face", "series": "The coverage changes, through 1, 2, 3, 4, 6 and 9 in the cell.", "method": "Plane-wave PAW DFT in our DFT code, with a smooth cutoff centred on 570 eV, a Γ-centred 2×2 mesh, a dipole correction, and Gaussian smearing of 0.02 eV, extrapolated to zero. Slabs and gases were relaxed in r²SCAN+rVV10. RPBE, rev-vdW-DF2 and HSE06 are single points on the r²SCAN+rVV10 structures and lattice, and of those only rev-vdW-DF2 has dispersion. The cell keeps the untreated lattice, so a modified layer can be strained. Energies have no zero-point, thermal or spin–orbit terms, and none is a barrier. Each slab's energy had a search for lower electronic states, spin-polarised ones included (a lighter one in HSE06). Each gas is the lowest of a few shapes, in each functional's own lowest spin, which needn't be the measured ground state.", "starting_surface": "H₁₂N₄₈Si₃₆, over 132.4 Å². The slab was cut from the bulk crystal, with six planes of Si. Its lowest layers are held at the bulk's places, and their cut bonds are capped with H. Its top was annealed with the learned potential PET-MAD-S 1.6, and r²SCAN+rVV10 then chose among several forms. This is the cleaved face, on which half of the threefold Si atoms have sunk towards a fourth N. It has states in the gap.", "search": "Basin hopping with short anneals, on the learned potentials PET-MAD-XS and PET-MAD-S (1.6), which have no spin, tried 18,108 structures, with the added atoms on the surface, in its bonds and beneath it. From the lowest, 200 more were tried on another learned potential. The lowest structures from other starting surfaces, at a lower coverage (repeated at other sites), at a neighbouring coverage (after a further search) and with other added elements were also tried here, first on a learned potential. The surface's own atoms could move, but none was added or lost. A structure didn't count if a molecule had come off (but for a hydride that hydrogen bonds hold), if two like added atoms had bonded, if one lay among the held atoms, or if it stood over 6 Å above the starting top. DFT calculated 20 of them and relaxed 4, with PET-MAD-S choosing the optimiser's steps. The lowest in this cell needn't be the real surface's form, nor one that it can reach.", "known_errors": "This surface's values haven't been checked against measurements. On elemental metals, r²SCAN+rVV10 overbound 14 measured adatoms by a mean 12% of their bonds (0.41 eV), and RPBE erred by 5%. Against nine measured enthalpies of reactions among main-group gases, the bare electronic energies were off by a mean 2% (0.16 eV) in r²SCAN+rVV10, 8% in RPBE, 5% in rev-vdW-DF2 and 2% in HSE06. Against four of tungsten's fluorides, which also lack spin–orbit coupling, r²SCAN+rVV10 overbound by a mean 7% (0.9 eV). Removal energies haven't been checked against measurements, and aren't etch rates. They can jump by several eV between coverages, with how well the hole heals. Of about 1,600 whose remaining atoms another calculation also reached, a fifth were over 10% lower with the rest in its lowest known form. RPBE's removal energies can be far below the others'. In one test each on Si, TiN and HfO₂, relaxing the slabs in RPBE at its own volume raised them by 1, 5 and 19% (up to 0.65 eV), which closed under a fifth of that difference. A second search, twice as hard and from another seed, ended over 0.05 eV a cell above or below the first in 3 of 78 plain overlayers, and in 33 of 76 rebuilt layers. Those 33 differed by a median 3% of the mean reaction energy (0.04 eV), and four by over 10%. On the same structures and one k-point, VASP differed from our DFT code by a mean 0.7% in both 173 reaction energies (0.01 eV) and 100 removal energies (0.03 eV). Lower structures can still have been missed. A rebuilt layer's shift of levels depends on the structure that its search ended in, which all the methods share. In 76 such layers a second search moved it by a mean 22% (0.24 eV) in r²SCAN+rVV10, and by up to 2 eV, with a change of sign. It moved 78 plain overlayers' shifts by a mean 4%, and seven of those by 0.05 to 0.5 eV.", "lowest_structure_in_r²SCAN+rVV10": "Back bonds broken in the cell: 3. Added atoms that lie beneath a neighbour, other than H on N, O or a halogen: 0. Still whole: 0 of the 6 HF.", "reaction_energies_eV (negative is downhill)": [{"reaction": "HF(g) → HF(surface, split or whole)", "mean_from_the_starting_surface": {"r²SCAN+rVV10": -4.7, "RPBE": -4.05, "rev-vdW-DF2": -4.36, "HSE06": -4.53}, "methods_on_its_sign": "they agree", "mean_from_4_to_6_in_the_cell": {"r²SCAN+rVV10": -4.41, "RPBE": -3.77, "rev-vdW-DF2": -4.09, "HSE06": -4.22}}], "taking_off_an_atom": {"about": "The energy to take one atom of the surface into the gas, alone or with ligands from within 5 Å. PET-MAD-S ranked up to 12 unlike atoms that have enough within that reach, mostly with only their own and the nearest others, and DFT relaxed what the easiest of those left behind. That had no further search, so each value is an upper bound on its reaction's energy in this cell. A lone atom was taken from a modified site. Bonds and moves are net changes, since a like atom can drop into the hole. Only these products were tried.", "from_this_surface": [{"leaves_as": "NH₃(g)", "its_unpaired_electrons_in_r²SCAN+rVV10": 0, "energy_eV": {"r²SCAN+rVV10": 6.95, "RPBE": 5.61, "rev-vdW-DF2": 6.47, "HSE06": 6.77}, "methods_on_the_sign": "they agree", "bonds_cut": {"Si–N": 2, "N–H": 2}, "its_ligands": "It had 1 of its 3 ligands, and took 2 from other atoms.", "atoms_tried": 2, "largest_move_of_the_rest_Å": 0.54}]}, "the_modified_layer": {"about": "All in r²SCAN+rVV10, as means over each group. For the surface's own atoms, two numbers are the values before and after the modification. Bonds are judged by distance. A back bond joins two of the starting surface's atoms, other than H and terminal groups, and counts as broken once it's 25% longer or another atom has gone into it. ICOHP (more negative for a stronger covalent bond, and not a bond energy) and the bond order ICOBI come from our DFT code's own, still provisional projection, and compare only between bonds of the same elements. Bader's charges are left out where their basins are in doubt. Löwdin's depend on the projection, and show only trends.", "added_atoms": [{"atoms": "6 F, bonded to 1 Si", "height_over_those_Å": 1.58, "Bader_charge_e": -0.87, "Löwdin_charge_e": -0.48, "F–Si": {"length_Å": 1.587, "ICOHP_eV": -8.79, "ICOBI": 0.65}}, {"atoms": "6 H, bonded to 1 N", "height_over_those_Å": 1.0, "Bader_charge_e": 0.4, "Löwdin_charge_e": 0.34, "H–N": {"length_Å": 1.01, "ICOHP_eV": -8.68, "ICOBI": 0.86}}], "lowest_and_highest_added_atom_over_the_starting_top_Å": [0.9, 2.01], "mean_distance_to_the_nearest_like_added_atom_Å": {"H": 2.9, "F": 2.9}, "the_surface's_atoms": [{"atoms": "6 N, bonded to 1 H of the added atoms", "rise_Å": -0.09, "Bader_charge_e": [-2.28, -2.0], "change_of_Löwdin_charge_e": 0.02, "back_bonds_an_atom": {"before": 2.0, "kept": 2.0}, "kept_back_bonds": {"to": "Si", "length_Å": [1.614, 1.706], "ICOHP_eV": [-10.63, -8.45], "ICOBI": [1.145, 0.814]}}, {"atoms": "6 Si, bonded to 1 F of the added atoms", "rise_Å": 0.74, "Bader_charge_e": [3.12, 3.26], "change_of_Löwdin_charge_e": 0.14, "back_bonds_an_atom": {"before": 3.5, "kept": 3.0, "broken": 0.5}, "kept_back_bonds": {"to": "N", "length_Å": [1.666, 1.72], "ICOHP_eV": [-9.27, -8.35], "ICOBI": [0.964, 0.807]}}], "broken_back_bonds_in_the_cell": 3}, "levels_eV": {"about": "The edges are the highest filled and lowest empty levels on the mesh, from the vacuum over the top face. The whole slab's are often states of its untreated back, so the upper half's take only levels with a third or more of their weight above about the starting slab's middle, and can jump by 1 eV or more as a level crosses that share. They are a thin slab's, which may be surface states, and aren't the bulk's ionisation energy or electron affinity.", "edges": {"r²SCAN+rVV10": {"before": {"whole_slab": [-5.14, -3.24], "upper_half": [-5.14, -3.24]}, "after": {"whole_slab": [-6.34, -1.65], "upper_half": [-6.34, -1.63]}}, "HSE06": {"before": {"whole_slab": [-5.7, -2.94], "upper_half": [-5.7, -2.94]}, "after": {"whole_slab": [-7.05, -1.63], "upper_half": [-7.05, -1.41]}}}, "rise_of_the_vacuum_level_over_the_held_atoms'_potential": {"r²SCAN+rVV10": -0.36, "RPBE": -0.3, "rev-vdW-DF2": -0.36, "HSE06": -0.33}}, "other_structures": {"others_that_r²SCAN+rVV10_relaxed_to_within_0.01_to_0.2_eV_a_cell": 0}, "structure": {"about": "Relaxed in r²SCAN+rVV10, in Cartesian Å, and without its 36 deepest atoms.", "cell": [[11.558, 0.0, 0.0], [-1.572, 11.451, 0.0], [0.0, 0.0, 26.0]], "added": ["F 7.79 3.38 10.39", "F -0.96 11.02 10.39", "F 1.22 9.11 10.39", "F 5.60 5.29 10.39", "F 3.41 7.20 10.39", "F 9.98 1.47 10.39", "H 6.95 8.92 9.28", "H 4.76 10.83 9.28", "H -0.23 5.11 9.28", "H 4.14 1.29 9.28", "H 9.14 7.01 9.28", "H 1.95 3.20 9.28"], "others": ["Si 1.33 9.24 8.81", "Si 3.52 7.33 8.81", "Si -0.86 11.15 8.81", "Si 5.71 5.42 8.81", "Si 7.90 3.51 8.81", "Si 10.09 1.60 8.81", "N 2.96 8.90 8.38", "N 5.15 6.99 8.38", "N 0.78 10.81 8.38", "N 7.34 5.08 8.38", "N 9.53 3.17 8.38", "N 0.16 1.27 8.38", "N 4.78 10.99 8.28", "N 6.97 9.08 8.28", "N 4.16 1.45 8.28", "N 9.16 7.17 8.28", "N -0.21 5.27 8.28", "N 1.97 3.36 8.28", "N 6.85 2.33 8.13", "N 9.04 0.42 8.13", "N 4.66 4.24 8.13", "N 0.28 8.06 8.13", "N 2.47 6.15 8.13", "N 9.65 9.96 8.13", "Si 7.39 0.74 7.67", "Si 8.01 10.29 7.67", "Si 5.20 2.65 7.67", "Si 0.83 6.47 7.67", "Si 10.20 8.38 7.67", "Si 3.02 4.56 7.67", "Si 3.87 9.93 7.31", "Si 6.06 8.02 7.31", "Si 3.25 0.39 7.31", "Si 8.24 6.11 7.31", "Si 10.43 4.20 7.31", "Si 1.06 2.29 7.31", "N 2.73 10.83 6.35", "N 4.92 8.92 6.35", "N 2.11 1.29 6.35", "N 7.11 7.01 6.35", "N 9.30 5.10 6.35", "N -0.07 3.20 6.35", "N 7.25 0.60 5.95", "N 7.87 10.14 5.95", "N 5.07 2.50 5.95", "N 0.69 6.32 5.95", "N 10.06 8.23 5.95", "N 2.88 4.41 5.95", "Si 6.14 1.52 5.00", "Si 6.75 11.06 5.00", "Si 3.95 3.42 5.00", "Si 8.94 9.15 5.00", "Si -0.43 7.24 5.00", "Si 1.76 5.33 5.00", "Si 2.61 10.73 4.63", "Si 4.80 8.82 4.63", "Si 2.00 1.19 4.63", "Si 6.99 6.91 4.63", "Si 9.18 5.00 4.63", "Si -0.19 3.10 4.63"]}, "run_times": ["r²SCAN+rVV10 relaxation of the starting surface in our DFT code, with other functionals' single points (96 atoms): 328 s on 16 vCPUs (AMD EPYC).", "r²SCAN+rVV10 relaxations of a gas in our DFT code, with other functionals' single points, 2 runs (2 to 4 atoms): 56 to 1,851 s each on 8 vCPUs (AMD EPYC).", "relaxations with the treatment undone, on the learned potential PET-MAD-S (1.6): 36 s on 16 vCPUs (AMD EPYC).", "HSE06 single points in our DFT code, from r²SCAN+rVV10's states, 2 runs (96 to 108 atoms): 635 to 691 s each on 32 vCPUs (Intel Xeon).", "basin hopping on the learned potentials PET-MAD-XS and PET-MAD-S (1.6), 3 runs (108 atoms): 2,083 to 2,603 s each on 16 vCPUs (AMD EPYC, Intel Xeon).", "random changes to structures, with no calculation: 6 s on 4 vCPUs (AMD EPYC).", "relaxations with a learned potential, and not DFT, 4 runs (108 atoms): 1 to 17 s each on one shared H100.", "r²SCAN+rVV10 relaxations of a coverage's candidates in our DFT code, with other functionals' single points (108 atoms): 937 s on 16 vCPUs (AMD EPYC).", "r²SCAN+rVV10 relaxations of the surfaces that products leave behind, in our DFT code, with other functionals' single points (104 atoms): 1,205 s on 16 vCPUs (Intel Xeon)."]}